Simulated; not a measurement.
{"formula": "Ba2Ir3O10", "space_group": "C2/m", "property": "lattice thermal conductivity", "of": {"temperature_K": 300}, "method": {"name": "harmonic phonons by finite displacements in r²SCAN", "program": "Our DFT code for the forces and phonopy 4.13 for the interpolation, with our own scripts for the force constants and sums", "known_error": "In our tests of r²SCAN, 11 of 136 crystals with a measured structure had an imaginary mode, and in 7 crystals whose lowest mode was at 20i to 73i cm⁻¹, VASP's lay within 9 cm⁻¹ of it."}, "notes": ["Its magnetic state has less symmetry than its space group, as has any distortion that comes with it, which can split modes, and where it makes two kinds of one named point, the softer is listed.", "The electrons are smeared by 0.15 eV, which weakens any anomaly that comes from the Fermi surface.", "The k-points can move a metal's low modes far: in our tests a denser mesh raised one by half in one metal, and made a large imaginary one real in another.", "The spectrum is that of this magnetic state, and weak moments that the real metal lacks could hide an instability.", "Wavevectors q are in the reciprocal axes of the conventional cell.", "The values leave out spin–orbit coupling.", "The remaining notes are on the crystal's structure and ground state.", "Without a U, r²SCAN can turn an insulating oxide or halide with moments into a metal.", "The magnetic orders were compared without spin–orbit coupling, which is strong on Ir, and can change which is lowest.", "r²SCAN can give a metal moments that are too large, or that the real one lacks, and can choose the wrong order."], "caution": "Some of these results are doubtful; see the notes after them.", "structure": {"cell": {"a": 18.256, "b": 6.082, "c": 7.629, "beta": 112.65}, "sites": [["Ba", "4i", 0.114, 0, 0.7195], ["Ba", "4i", 0.2154, 0, 0.3035], ["Ir", "4g", 0, 0.2474, 0], ["Ir", "4i", 0.3226, 0, 0.9846], ["Ir", "4i", 0.4211, 0, 0.5332], ["O", "4e", 0.25, 0.25, 0], ["O", "4h", 0, 0.295, 0.5], ["O", "4i", 0.022, 0, 0.1752], ["O", "4i", 0.2707, 0, 0.7288], ["O", "4i", 0.3675, 0, 0.2613], ["O", "4i", 0.4754, 0, 0.816], ["O", "8j", 0.1087, 0.2555, 0.017], ["O", "8j", 0.1428, 0.2703, 0.4574]], "relaxed_in": "r²SCAN", "starting_structure": "a calculated one from the Alexandria database"}, "values": {"conductivity_W_per_m_K": null}, "ground_state": {"method": "r²SCAN", "program": "our DFT code", "energy_above_hull_meV_per_atom": 28, "magnetic_order": "antiferromagnetic"}, "notes_on_the_results": {"notes": ["No conductivity was calculated, since the Boltzmann equation needs every phonon to be real.", "There are imaginary modes at 4 of the 8 wavevectors that were calculated. The lowest calculated mode is 68i cm⁻¹ at the zone-boundary point q = (1, 0, 0). It has 90% of its kinetic energy on O. O moves furthest. So in r²SCAN the crystal would distort at 0 K, but that functional can invent such a mode in a magnetic metal. In our test it gave a stable ferromagnet (hcp Co) a mode of about 250i cm⁻¹ in two codes, where PBEsol has a real one at 266 cm⁻¹.", "The remaining notes are on the crystal's structure and ground state.", "In its magnetic order, a distortion shifts atoms by up to 0.01 Å, which is averaged out in the structure that is given.", "Spin–orbit coupling takes the ground state's density of states at the Fermi level from 0.17 to 0.29 per eV per atom."]}, "run_times": {"this_property": ["Our DFT code, r²SCAN single point, 576 runs (spin-polarised): from 87 s (60 atoms, 4×4×4 k-mesh) to 16 min (120 atoms, 32 k-points) on 16 vCPUs (Intel Xeon), summing to 54 h.", "Our DFT code, r²SCAN single point, 176 runs (120 atoms, 72 k-points, spin-polarised): 3.0 to 22 min each on 32 vCPUs, summing to 25 h.", "phonopy, phonon spectrum and thermal properties from given force constants (30 atoms): 5 s on 4 vCPUs (AMD EPYC).", "phonopy, phonon density of states from given force constants (30 atoms): 3 s on 4 vCPUs (Intel Xeon).", "Together these used 1662 vCPU-hours."]}}